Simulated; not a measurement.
{"formula": "SrIr", "space_group": "R-3m", "property": "a calculation that gave no result", "of": {"calculation": "a calculation of field gradients", "settings": {"element": "Ir", "spin_orbit": false}}, "method": {"name": "a calculation of field gradients, for the crystal as relaxed in r²SCAN+rVV10", "program": "dft"}, "notes": ["The remaining notes are on the crystal's structure and ground state.", "The magnetic orders were compared without spin–orbit coupling, which is strong on Ir, and can change which is lowest.", "r²SCAN+rVV10 can give a metal moments that are too large, or that the real one lacks, and can choose the wrong order."], "caution": "The crystal's structure or ground state is in some doubt; see the notes after the results.", "structure": {"cell": {"a": 4.306, "c": 24.561}, "sites": [["Sr", "6c", 0, 0, 0.0827], ["Ir", "6c", 0, 0, 0.3332]], "relaxed_in": "r²SCAN+rVV10", "starting_structure": "a calculated one from the Alexandria database"}, "ground_state": {"method": "r²SCAN+rVV10", "program": "dft", "energy_above_hull_meV_per_atom": 42, "magnetic_order": "antiferromagnetic"}, "notes_on_the_results": {"notes": ["The electrons settled in another state when they were calculated again.", "The remaining notes are on the crystal's structure and ground state.", "The crystal lies 42 meV per atom above another structure of this formula, one built by analogy with a form of CaIr, in space group P6_3/mmc."]}, "run_times": {"this_calculation": ["r²SCAN+rVV10 single point with electric field gradients (8 atoms, 1,600 k-points, spin-polarised, 800 eV cutoff): 8.7 min on 16 vCPUs (Intel Xeon)."]}}